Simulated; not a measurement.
{"step": "CHNC* → CH* + CN*", "face": "Mo(111)", "about": "Part of a network of reactions for the thermal atomic layer deposition of Mo on itself. The slab was cut from the crystal at rev-vdW-DF2's lattice (a = 3.149 Å), and is 9.7 Å thick, with its lowest 50% of atoms held. In rev-vdW-DF2 its surface energy is 8% above that of the lowest face that was tried, (110). In rev-vdW-DF2's tests of this slab with Cl, CO and an adatom, a finer k-mesh than the energies' moved an energy of adsorption by up to 0.03 eV (1.5%), a wider cell (where the site was the same) by 0.010 eV (0.6%), and more held layers by 0.06 eV (3.7%), where the percentages are of those energies' mean size.", "method": "Plane-wave PAW DFT in our DFT code. rev-vdW-DF2 made the structures and vibrations, from starts that learned potentials proposed, and r²SCAN+rVV10, optB88-vdW and RPBE are single points on those structures. optB88-vdW is close kin to rev-vdW-DF2, so their agreement shows little, and RPBE has no dispersion, so it binds large fragments too weakly. A star marks what is adsorbed. Each fragment is alone in its cell on a clean face, where a film that grows is crowded and rough. Energies are electronic, with no zero-point energy unless they say so. The slab is Mo84, with its lowest 42 atoms held, in a cell of 1.20 nm² by 25 Å, with a dipole correction. Its k-mesh is 2×2 shifted for structures and 3×3 shifted for energies, which are extrapolated from a Gaussian smearing of 0.2 eV. Each energy had a search for lower electronic states. rev-vdW-DF2's also tested for a magnet, and the other methods have spin only where it found one. Wavenumbers are with the slab held still, so by the reduced mass the stretch of a bond to one of its atoms is too low, by up to about half where that atom is much the lighter. Reactants and products are each at their lowest found, and apart, from runs that aren't among those timed here. Atoms count as bonded within 1.22 times the sum of their covalent radii plus 0.1 Å, and hollows of different stacking aren't told apart.", "search": "The learned potential PET-MAD began 18 scans and 40 guesses with the bonds half made, and refined the lowest, which it also tried at 24 other places. Another learned potential climbed from 32 copies of the lowest tops. DFT tried 2 of the lowest paths, and a lower one may exist. Moves between sites and conformers are taken to be faster than the step. One calculator jumped between all these structures, which is the likely cause of any warning on its trajectory's energy.", "known_errors": ["Against 15 barriers of small molecules on Ru, Rh, Ir and NiAl, derived from measurements (three are those of functionals that match molecular beams, one of them RPBE), the mean absolute error was 0.41 eV (46% of the mean size) in rev-vdW-DF2, 0.50 (55%) in r²SCAN+rVV10, 0.35 (39%) in optB88-vdW and 0.16 (18%) in RPBE. On average rev-vdW-DF2 put the 7 from the gas 0.56 eV (77%) too low, the 5 splittings on the surface 0.29 eV (31%) too low and the 3 recombinations 0.28 eV (22%) too high. In rev-vdW-DF2, 29 differences between them of over 0.2 eV (0.87 on average) were 58% off, and 86% had the right sign. So rev-vdW-DF2 missed our pass mark (0.2 eV and 25%, with differences under 50% off and 85% right in sign). RPBE met it. Trends between faces are barely tested. No measured case had a halogen, a precursor or a large ligand, or was on Mo or a silicide.", "A random 162 steps were searched again on PET-MAD alone, about three times as hard and from another seed. In rev-vdW-DF2 its top was over 0.1 eV lower (about 14% of a typical barrier) in 24, and that much higher in 11. Only 10 of the lower ones were converged saddles that lead to the products, and those were at most 0.5 eV lower.", "As a test of the program alone, VASP made r²SCAN+rVV10 single points on the same structures for 1099 steps of smaller fragments without spin. Its barriers differed from our DFT code's by a mean 0.004 eV (0.6% of their mean size), and by at most 0.03."], "outcome": "The top is a saddle that was converged on DFT's forces, with a negative curvature along its mode. DFT relaxations from its two sides gave the structures before and after it. Those could stop at 0.05 eV/Å, so either may be a shelf and no true minimum.", "top_above_the_reactants_eV": {"rev-vdW-DF2": 0.66, "r²SCAN+rVV10": 0.63, "optB88-vdW": 0.7, "RPBE": 0.83, "range": "0.20 eV, 28% of their mean size (0.07 eV without RPBE)"}, "reaction_energy_eV": {"rev-vdW-DF2": -0.98, "r²SCAN+rVV10": -1.08, "optB88-vdW": -0.92, "RPBE": -0.73, "range": "0.35 eV, 38% of their mean size (0.16 eV without RPBE)", "signs": "agree"}, "rates": {"about": "By transition-state theory, at kT/h over the highest in free energy of the top and the two sides, with no tunnelling, diffusion or count of equivalent paths. Where two fragments meet, a constant is per site, and is to be multiplied by both coverages. The adsorbate's atoms vibrate harmonically on a rigid slab, with imaginary modes and those under 50 cm⁻¹ raised to that, which understates the entropy of what is loosely bound.", "°C": [200, 300, 400], "forward": {"rev-vdW-DF2_zero_point_change_to_the_top_eV": -0.07, "rev-vdW-DF2_prefactor_over_the_top_at_300_°C_per_s": "8.3e+12", "log10_rate_constant_per_s": {"rev-vdW-DF2": [6.6, 7.7, 8.6], "r²SCAN+rVV10": [6.9, 8.0, 8.8], "optB88-vdW": [6.1, 7.3, 8.2], "RPBE": [4.8, 6.3, 7.3], "range": [2.1, 1.7, 1.5], "range_without_RPBE": [0.8, 0.7, 0.6]}}, "backward": {"rev-vdW-DF2_zero_point_change_to_the_top_eV": 0.02, "rev-vdW-DF2_prefactor_over_the_top_at_300_°C_per_s": "6.4e+12", "log10_rate_constant_per_s": {"rev-vdW-DF2": [-4.9, -1.8, 0.4], "r²SCAN+rVV10": [-5.6, -2.4, -0.1], "optB88-vdW": [-4.7, -1.6, 0.5], "RPBE": [-4.0, -1.1, 1.0], "range": [1.6, 1.3, 1.1], "range_without_RPBE": [0.9, 0.8, 0.6]}}}, "in_rev-vdW-DF2": {"apart": {"CHNC*": "C to 4 Mo; N to 1 Mo; C to 3 Mo", "CH*": "C to 4 Mo", "CN*": "C to 4 Mo; N to 4 Mo"}, "along_the_path": {"before": {"eV_against_the_top_on_the_structures_mesh": -0.26, "parting_N2–C3_Å": 1.45, "bonded": "C to 4 Mo; N to 1 Mo; C to 3 Mo"}, "top": {"eV_against_the_top_on_the_structures_mesh": 0.0, "parting_N2–C3_Å": 1.79, "bonded": "C to 4 Mo; N to 4 Mo; C to 3 Mo"}, "after": {"eV_against_the_top_on_the_structures_mesh": -0.93, "parting_N2–C3_Å": 2.68, "bonded": "C to 4 Mo; N to 4 Mo; C to 3 Mo"}}, "at_the_top": {"bonds_to_the_slab_Å": {"C1–Mo(s)": [2.14, 2.18, 2.21, 2.23], "N2–Mo(s)": [2.15, 2.3, 2.58, 2.65], "C3–Mo(s)": [2.1, 2.28, 2.34]}, "own_bonds_Å": {"C1–N2": 1.36, "N2–C3": 1.79, "C3–H4": 1.1}, "bader_charge_e": -2.04, "bader_charges_e": {"C1": -0.37, "N2": -1.11, "C3": -0.61, "H4": 0.06}, "work_function_eV": {"clean": 4.27, "with_it": 4.19}, "d_band_centre_of_the_bonded_atoms_when_clean_eV": -0.17, "largest_move_of_a_slab_atom_Å": 0.25, "wavenumbers_cm-1": "457i 219 304 356 370 413 475 544 648 940 1149 2994", "structure_Å": "C1 0.00 0.00 0.46; N2 -1.03 -0.85 0.71; C3 -0.05 -2.29 1.11; H4 -0.07 -2.33 2.21; Mo(s) -0.51 -0.74 -1.53; Mo(s) 1.28 1.31 -0.66; Mo(s) -1.36 1.68 0.01; Mo(s) 1.81 -1.25 0.12; Mo(s) -3.12 -0.25 -0.68; Mo(s) -2.04 -2.63 0.06; Mo(s) 0.40 -3.30 -0.68"}}, "run_times": ["a search for a fragment's poses with the learned potential PET-MAD (88 atoms): 253 s on 16 vCPUs (AMD EPYC).", "a search for a step's saddles with the learned potential PET-MAD (88 atoms): 390 s on 16 vCPUs (AMD EPYC).", "rev-vdW-DF2 search for a saddle and its ends in our DFT code, with the learned potential PET-MAD choosing the steps (88 atoms): 715 s on 16 vCPUs (AMD EPYC).", "rev-vdW-DF2 relaxation of a slab in our DFT code (84 atoms): 71 s on 16 vCPUs (Intel Xeon).", "rev-vdW-DF2 single point on a slab in our DFT code, with a search for lower electronic states, 3 runs (84 to 88 atoms): 55 to 929 s each on 16 vCPUs (AMD EPYC, Intel Xeon).", "r²SCAN+rVV10 single point on a slab in our DFT code, with a search for lower electronic states, 2 runs (84 to 88 atoms): 183 to 242 s each on 16 vCPUs (AMD EPYC).", "optB88-vdW single point on a slab in our DFT code, with a search for lower electronic states, 2 runs (84 to 88 atoms): 81 to 94 s each on 16 vCPUs (AMD EPYC, Intel Xeon).", "RPBE single point on a slab in our DFT code, with a search for lower electronic states, 2 runs (84 to 88 atoms): 133 to 168 s each on 16 vCPUs (Intel Xeon).", "searches for saddles and their ends with a learned potential, and not DFT (88 atoms): 18 s on one shared H100.", "rev-vdW-DF2 force constants of an adsorbate by finite differences in our DFT code (88 atoms): 1,075 s on 16 vCPUs (Intel Xeon)."]}